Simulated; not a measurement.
{"formula": "SrC2O2N2", "space_group": "R3c", "property": "point defect", "of": {"defect": "interstitial O"}, "method": {"name": "r²SCAN supercell at one k-point, searched from several starting structures in PBEsol, corrected for its size, and set against HSE06's band edges", "program": "VASP 6.6.1, with our DFT code for the band edges and the permittivity, and pydefect 0.10.1 for the correction"}, "notes": ["Charges from +2 to −2 were calculated, in a supercell of 84 atoms whose images lie 10.8 Å apart. There, at one mean-value k-point, away from Γ, VASP relaxed 15 defect structures with PBEsol, and then, with r²SCAN, the best at each charge that the defect held. A relaxation stops, often at its first step in the second functional, once it is predicted to gain under 4 meV more in the first or 8 meV in the second, and that gain is counted. One that runs out of steps may have up to 50 meV left. The size correction (after Kumagai and Oba) uses a static permittivity of 8.8 to 8.9 by axis.", "Each charge's spin was chosen at a k-point that splits degenerate levels, and in PBEsol unless another came close there, so a higher one may be the true one. Only its likeliest places were calculated, so a lower one may have been missed. Only the nearest neighbours are listed, so longer bonds may be left out.", "The remaining notes are on the crystal's structure and ground state.", "The gap in r²SCAN is typically 20 to 30% too narrow, by our tests."], "caution": "Some of these results are doubtful; see the notes after them.", "structure": {"cell": {"a": 11.914, "c": 12.56}, "sites": [["Sr", "18b", 0.0049, 0.3573, 0], ["C", "18b", 0.1204, 0.022, 0.1416], ["C", "18b", 0.1263, 0.0423, 0.8811], ["O", "18b", 0.141, 0.4278, 0.8132], ["O", "18b", 0.1704, 0.4175, 0.5421], ["N", "18b", 0.023, 0.1247, 0.6405], ["N", "18b", 0.0442, 0.1306, 0.3827]], "relaxed_in": "r²SCAN", "starting_structure": "a measured one from the Crystallography Open Database"}, "values": {"stable_charges": null, "transition_levels": null, "formation_energy_with_fermi_level_at_valence_band_top_eV": null, "formation_energy_with_fermi_level_in_mid_gap_eV": null}, "ground_state": {"method": "r²SCAN", "program": "our DFT code", "energy_above_hull_meV_per_atom": 0, "magnetic_order": "none"}, "notes_on_the_results": {"notes": ["The band edges are HSE06's, by our DFT code, 5.4 eV apart. Aligned by the mean electrostatic potential, HSE06's valence-band top lies 0.54 eV below r²SCAN's, and its conduction-band bottom 0.39 eV above r²SCAN's, whose gap is 4.45 eV with the supercell's settings. Unless it is said below, a deep level stays put while those edges move, so its depth changes by that edge's shift.", "The defect's levels aren't settled, since at a charge of −2 the whole cell rearranged. Started from the same rearrangement, the perfect supercell gains nothing that matters in PBEsol, so the rearrangement is the defect's own, and reaches too far for this cell.", "The study goes on without counting those runs of the defect, so none of the numbers below is settled. That leaves no calculated state at a charge of −2, though one there may be stable. It may lie far lower, so any formation energy below may be far too high, and any charge beyond those that were calculated is a guess. As the Fermi level rises through the gap, the defect's charge goes from +1 to 0, then −1. (+1/0) lies 0.89 eV above the valence-band top and 4.49 eV below the conduction-band bottom. (0/−1) lies 5.03 eV above the valence-band top and 0.35 eV below the conduction-band bottom. But one of the defect's orbitals is on the border between those that move with their band edge and those that don't, which leaves its acceptor level (between 5.03 and 5.38 eV above the valence-band top) unsettled.", "At a charge of −1, with one unpaired electron and 36% of the atoms' spin on three C, it has 1 N at 1.34 Å, and one O atom has moved 0.7 Å off its site. At a charge of 0, it has 1 N at 1.34 Å. At a charge of +1, with one unpaired electron and 70% of the atoms' spin on one O and one N, it has 1 N at 1.28 Å.", "Formation energy, not settled: 2.80 eV with the Fermi level in mid-gap (1.91 eV at the valence-band top and 2.45 eV at the conduction-band bottom), with a chemical potential, counted from the element at 0 K, of −2.82 eV for O, in equilibrium with elemental C, solid SrCN₂ from the Materials Project and solid SrCO₃ from the Materials Project. By these energies the crystal can't form from N₂ and O₂ at 1000 K and 1 bar (−1.03 eV for N and −1.10 eV for O), so the growth that needs the least of those gases is taken, whether or not it is the best.", "At a charge of +1 the defect can capture an electron from the conduction-band bottom, which frees 4.49 eV. Its luminescence isn't settled, since its levels aren't, so these numbers are only for information. The atoms then move, by 4.5 amu^½ Å in mass-weighted distance, and give 1.01 eV to phonons, so the emission peaks at 3.49 eV. Of that relaxation, 0.45 eV is the correction for the cell's size, mostly for the ions' polarisation beyond it. The motion and its forces are only those within the cell. By the forces that set off that motion, the phonons' mean energy is 117 meV, and so the Huang–Rhys factor is 8.6. That makes the band 0.81 eV wide at half its height in the cold, and 0.82 eV at 300 K. The two states' parabolas cross 3.0 eV up, which is the classical barrier to capture without light. Any error in HSE06's gap passes into these energies.", "At a charge of −2 at least one starting structure didn't settle, or rearranged the whole cell, and is left out.", "These further numbers aren't settled. A state at a charge of −2 isn't counted, since the whole cell rearranged. If it is counted, then by r²SCAN's own states, at +2, +1, 0, −1 and −2, (0/−2) lies 2.00 eV below the conduction-band bottom."], "on_the_method": {"known_error": "This sort of defect wasn't checked systematically, but donors' levels deeper than 0.1 eV were 0.4 eV from measured ones on average, and anion vacancies' 0.6 eV; formation energies were 0.5 eV off for Schottky and Frenkel pairs, nearly all in halides, and a like calculation of neutral oxygen vacancies was 0.8 eV off."}}, "run_times": {"this_property": ["Our DFT code, r²SCAN single point (42 atoms, 3×3×3 k-mesh): 23 s on 4 vCPUs (Intel Xeon 6975P-C).", "Our DFT code, HSE06 single point with band energies (42 atoms, 3×3×3 k-mesh, bands at 1 k-point): 2.4 min on 16 vCPUs (AMD EPYC).", "Our DFT code, r²SCAN single point with band energies (42 atoms, 54 k-points, bands at 4 k-points): 15 s on 16 vCPUs (AMD EPYC).", "Our DFT code, r²SCAN DFPT Γ-point phonons, permittivity and Born charges with their ground state (42 atoms, 3×3×3 k-mesh, further k-points of its own for the field's response): 3.0 min on 16 vCPUs (AMD EPYC).", "pydefect, finite-size charge corrections, 14 runs: 2 to 3 s each on 4 vCPUs, summing to 32 s.", "Its runs, timed or not, include those on the perfect crystal, and any on an element, but not those behind its hull of competing phases."]}}